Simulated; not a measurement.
{"formula": "Ca2PdZn3Ga4", "space_group": "P-4m2", "property": "plasma frequency and Fermi velocity", "method": {"name": "r²SCAN", "program": "The DFT code and BoltzTraP2 26.3.1", "known_error": "In our tests on 28 metals, its plasma frequencies missed the measured ones by 13% in the median and were mostly too high, most of all in the magnets Fe and FeSn, at 1.7 and 2.6 times the measured."}, "notes": ["BoltzTraP2 interpolated the bands from 702 irreducible k-points. The sums over the Fermi surface are at 300 K, without spin–orbit coupling. The plasma frequency is Drude's, unscreened. All electrons are taken to have one mean free path λ, which isn't calculated. Correlations that make electrons heavier are left out."], "structure": {"cell": {"a": 4.213, "c": 10.596}, "sites": [["Ca", "2g", 0, 0.5, 0.2471], ["Pd", "1a", 0, 0, 0], ["Zn", "1b", 0.5, 0.5, 0], ["Zn", "2g", 0, 0.5, 0.6375], ["Ga", "1c", 0.5, 0.5, 0.5], ["Ga", "1d", 0, 0, 0.5], ["Ga", "2g", 0, 0.5, 0.8701]], "relaxed_in": "r²SCAN", "starting_structure": "a calculated one from the Alexandria database"}, "values": {"plasma_frequency_eV": 5.92, "rms_fermi_velocity_1e5_m_per_s": 8.0, "resistivity_times_mean_free_path_1e-16_ohm_m2": 11.7, "lowest_plasma_frequency_eV": 4.77, "highest_plasma_frequency_eV": 6.42, "resistivity_times_mean_free_path_along_best_axis_1e-16_ohm_m2": 9.85, "resistivity_times_mean_free_path_along_worst_axis_1e-16_ohm_m2": 18.6}, "ground_state": {"method": "r²SCAN", "program": "dft", "energy_above_hull_meV_per_atom": 45, "magnetic_order": "none"}, "notes_on_the_results": {"notes": ["The plasma frequency is 6.42 eV in the ab plane and 4.77 along c, with a root mean square of 5.92. On their own k-mesh, these sums have 0.39 states per eV and atom at the Fermi level.", "The resistivity times λ is 9.85 × 10⁻¹⁶ Ω m² in the ab plane and 18.6 along c, with a harmonic mean of 11.7."]}, "run_times": {"this_property": ["r²SCAN single point with band energies (10 atoms, 256 k-points, bands at 50 k-points): 26 s on 4 vCPUs (AMD EPYC).", "r²SCAN single point with band energies, 6 runs (10 atoms, 256 k-points): from 14 s (bands at 126 k-points) to 47 s (bands at 320 k-points) on 16 vCPUs (AMD EPYC), summing to 2.9 min.", "BoltzTraP2, band interpolation and Boltzmann transport, 4 runs (10 atoms, 6 bands): from 9 s (50 irreducible k-points) to 12 s (702 irreducible k-points) on 4 vCPUs (Intel Xeon), summing to 40 s.", "Together these used 51 vCPU-minutes."]}}